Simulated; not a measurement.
{"formula": "Sr8Ag2Si", "space_group": "Cm", "property": "Bader charges", "method": {"name": "r²SCAN, with Bader's analysis of the density", "program": "our DFT code", "known_error": "In our tests on over 100 crystals, our DFT code's and VASP's mean charges of an element differed by 0.01 e in the median, and by about 0.3 e at most, in perchlorates, where our DFT code's match a calculation with all the electrons."}, "notes": ["Sites are numbered by element in the order of the structure's list, and are given only where an element's atoms differ by 0.05 e or more.", "A Bader charge is not an oxidation state: in a salt it's usually smaller, and in an alloy it also counts how the atoms share the space.", "Our own script averages the atoms' charges, and gives any maximum of the density on a bond between two like atoms of a non-metal or metalloid to those atoms.", "Electrons between the atoms, as in an electride, count as an atom's unless the density has a maximum there."], "caution": "The crystal's structure or ground state is in some doubt; see the notes after the results.", "values": {"mean_charges_e": {"Sr": 0.95, "Ag": -2.47, "Si": -2.67}, "charges_of_unlike_sites_e": {"Sr1": 1.11, "Sr2": 1.13, "Sr3": 1.04, "Sr4": 0.75, "Sr5": 0.9}, "mean_basin_volumes_Å3": {"Sr": 33.6, "Ag": 67.2, "Si": 57.8}}, "structure": {"cell": {"a": 9.487, "b": 14.321, "c": 7.308, "beta": 111.78}, "sites": [["Sr", "2a", 0, 0, 0], ["Sr", "2a", 0.311, 0, 0.6297], ["Sr", "4b", 0.1425, 0.3067, 0.7848], ["Sr", "4b", 0.3646, 0.372, 0.3939], ["Sr", "4b", 0.4407, 0.1332, 0.1746], ["Ag", "4b", 0.1749, 0.1848, 0.3474], ["Si", "2a", 0.6524, 0, 0.0258]], "relaxed_in": "r²SCAN", "starting_structure": "a calculated one from the Alexandria database"}, "ground_state": {"method": "r²SCAN", "program": "our DFT code", "energy_above_hull_meV_per_atom": 103, "magnetic_order": "none", "kind_of_order_is_decided_in_this_method": false}, "notes_on_the_results": {"notes": ["The remaining notes are on the crystal's structure and ground state.", "A rougher run with a net moment of 1 μB held in the primitive cell lay 6.0 meV per atom lower, so a state with moments probably lies lower."]}, "run_times": {"this_property": ["Our DFT code, r²SCAN single point with Bader charges (11 atoms, 216 k-points): 37 s on 16 vCPUs (Intel Xeon)."]}}